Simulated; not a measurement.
{"formula": "Ba2RhIrN2", "space_group": "Pmmm", "property": "Bader charges", "method": {"name": "r²SCAN, with Bader's analysis of the density", "program": "our DFT code", "known_error": "In our tests on over 100 crystals, our DFT code's and VASP's mean charges of an element differed by 0.01 e in the median, and by about 0.3 e at most, in perchlorates, where our DFT code's match a calculation with all the electrons."}, "notes": ["A Bader charge is not an oxidation state: in a salt it's usually smaller, and in an alloy it also counts how the atoms share the space.", "Our own script averages the atoms' charges, and gives any maximum of the density on a bond between two like atoms of a non-metal or metalloid to those atoms.", "Electrons between the atoms, as in an electride, count as an atom's unless the density has a maximum there.", "The values leave out spin–orbit coupling."], "caution": "The crystal's structure or ground state is in some doubt; see the notes after the results.", "structure": {"cell": {"a": 3.768, "b": 3.81, "c": 8.635}, "sites": [["Ba", "2q", 0, 0, 0.2473], ["Rh", "1f", 0.5, 0.5, 0], ["Ir", "1h", 0.5, 0.5, 0.5], ["N", "1b", 0.5, 0, 0], ["N", "1g", 0, 0.5, 0.5]], "relaxed_in": "r²SCAN", "starting_structure": "a calculated one from the Open Quantum Materials Database"}, "values": {"mean_charges_e": {"Ba": 1.35, "Rh": -0.1, "Ir": -0.1, "N": -1.25}, "mean_basin_volumes_Å3": {"Ba": 24.2, "Rh": 24.2, "Ir": 26.2, "N": 12.6}}, "ground_state": {"method": "r²SCAN", "program": "our DFT code", "energy_above_hull_meV_per_atom": 61, "magnetic_order": "none"}, "notes_on_the_results": {"notes": ["The remaining notes are on the crystal's structure and ground state.", "The crystal lies 61 meV per atom above another structure of this formula, one from our own calculations in space group I4/mmm."]}, "run_times": {"this_property": ["Our DFT code, r²SCAN single point with Bader charges (6 atoms, 648 k-points): 16 s on 4 vCPUs (AMD EPYC)."]}}